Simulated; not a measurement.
{"formula": "HfZr14Nb", "space_group": "Amm2", "property": "relaxed structure and formation energy", "method": {"name": "r²SCAN", "program": "dft", "known_error": "On alloys and other crystals with few anions or none in our tests, it missed measured formation enthalpies by 0.05 eV per atom and volumes by 1.5% on average. Its competing phases and elements may have used any of our builds. Put on one zero, their energies agreed within 0.13 meV per atom in nine of ten, but about one magnetic run in fifty ended in another state."}, "notes": ["The values with spin–orbit coupling rest on a further run, with no atom moved. All the others leave it out.", "The hull is built from a list of measured and predicted phases of these elements, in the same method. Most of those were relaxed by a learned potential and then loosely by DFT, which in a few left the potential's cell as it was.", "In our tests the cohesive energies of 22 transition metals missed by 0.4 eV per atom on average, and a compound carries its elements' errors in proportion.", "The states at the Fermi level are averaged over about 0.1 eV.", "A label such as Zr1 counts that element's sites, in the structure's order.", "The formation energy is relative to hcp Hf, ω-Zr (lower in r²SCAN than its usual form) and bcc Nb.", "Our list of phases has no other structure of this formula, so none was compared."], "caution": "Some of these results are doubtful; see the notes after them.", "structure": {"cell": {"a": 10.288, "b": 6.437, "c": 11.15}, "sites": [["Hf", "2a", 0, 0, 0], ["Zr", "2b", 0.5, 0, 0.0023], ["Zr", "2b", 0.5, 0, 0.5019], ["Zr", "4c", 0.2499, 0, 0.8358], ["Zr", "4c", 0.2465, 0, 0.3372], ["Zr", "4d", 0, 0.2526, 0.2526], ["Zr", "4e", 0.5, 0.2502, 0.7509], ["Zr", "8f", 0.2454, 0.247, 0.5839], ["Nb", "2a", 0, 0, 0.5005]], "relaxed_in": "r²SCAN", "before_relaxation": {"source": "a calculated one from the Alexandria database", "space_group": "Amm2", "cell": {"a": 10.023, "b": 7.061, "c": 10.25}, "sites": [["Hf", "2a", 0, 0, 0], ["Zr", "2b", 0.5, 0, 0.0444], ["Zr", "2b", 0.5, 0, 0.5406], ["Zr", "4c", 0.237, 0, 0.7698], ["Zr", "4c", 0.2659, 0, 0.2469], ["Zr", "4d", 0, 0.2242, 0.2665], ["Zr", "4e", 0.5, 0.2277, 0.7971], ["Zr", "8f", 0.2421, 0.2284, 0.5079], ["Nb", "2a", 0, 0, 0.5279]]}}, "values": {"formation_energy_eV_per_atom": 0.054, "energy_above_hull_meV_per_atom": 60, "cohesive_energy_eV_per_atom": 5.72, "band_gap_eV": 0.0, "states_at_fermi_level_per_eV_per_atom": 1.01, "unenhanced_sommerfeld_coefficient_mJ_per_K2_per_mol_of_atoms": 2.38, "density_g_per_cm3": 6.96, "volume_Å3_per_atom": 23.07, "magnetic_order": "none", "formation_energy_with_spin_orbit_eV_per_atom": 0.053, "band_gap_with_spin_orbit_eV": 0.0, "states_at_fermi_level_with_spin_orbit_per_eV_per_atom": 1.01, "dimensions_of_bonding": 3, "is_polar": true, "nearest_neighbours_Å": {"Zr–Nb": 3.12, "Hf–Zr": 3.15, "Zr–Zr": 3.15}, "neighbours": {"Hf": "10 Zr at 3.15 to 3.25 Å and 2 Nb at 3.22 Å [anticuboctahedron]", "Zr1, Zr2 and Zr6": "12 Zr at 3.17 to 3.23 Å [anticuboctahedron]", "Zr3": "1 Hf at 3.16 Å and 11 Zr at 3.16 to 3.23 Å [anticuboctahedron]", "Zr4": "1 Nb at 3.12 Å and 11 Zr at 3.16 to 3.26 Å [anticuboctahedron]", "Zr5": "8 Zr at 3.15 to 3.25 Å, 2 Hf at 3.18 and 3.25 Å and 2 Nb at 3.21 and 3.23 Å [anticuboctahedron]", "Zr7": "1 Nb at 3.12 Å, 1 Hf at 3.15 Å and 10 Zr at 3.15 to 3.26 Å [anticuboctahedron]", "Nb": "10 Zr (6 at 3.12, 2 at 3.21 and 2 at 3.23 Å) and 2 Hf at 3.22 Å [anticuboctahedron]"}, "lowest_mixture_of_other_formulas": [{"formula": "Zr", "share_of_atoms": 0.75}, {"formula": "HfZr2", "space_group": "P6/mmm", "share_of_atoms": 0.188, "formation_energy_eV_per_atom": -0.03, "structure_is_from": "OQMD"}, {"formula": "Nb", "share_of_atoms": 0.062}], "energy_above_that_mixture_meV_per_atom": 60}, "notes_on_the_results": {"notes": ["DFT reaches this structure both by itself and after a learned potential has taken the relaxation's first steps. No distortion of lower symmetry was looked for, except any that an order of spins or orbitals brings, so the crystal may be unstable against one.", "The crystal's relaxation moved far from the starting structure.", "No lower state came from starting with parallel or opposed spins."]}, "run_times": {"relaxation_and_ground_state": ["The learned potential PET-MAD, first guess at the structure, which DFT may not use (16 atoms): 17 s on 4 vCPUs (AMD EPYC).", "r²SCAN single point, 3 runs (16 atoms): from 21 s (96 k-points, light settings) to 53 s (32 k-points, spin-polarised) on 4 vCPUs (AMD EPYC), summing to 1.9 min.", "r²SCAN single point, 12 runs (16 atoms): from 16 s to 28 s (both of those: 96 k-points, spin-polarised, light settings) on 16 vCPUs, summing to 3.8 min.", "r²SCAN relaxation, 4 runs (16 atoms): from 8 s (48 k-points, 2 steps) to 29 s (48 k-points, 12 steps) on 16 vCPUs (AMD EPYC), summing to 82 s.", "r²SCAN single point with band energies (16 atoms, 120 k-points, bands at 123 k-points): 39 s on 16 vCPUs (Intel Xeon).", "r²SCAN single point with density of states (16 atoms, 63 k-points, 504-point k-mesh for the density of states): 20 s on 16 vCPUs (AMD EPYC).", "r²SCAN+SOC single point with density of states (16 atoms, 63 k-points, 504-point k-mesh for the density of states): 2.2 min on 16 vCPUs (Intel Xeon).", "Together these used 2.4 vCPU-hours."]}}